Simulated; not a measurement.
{"material": "amorphous SiO₂/largely crystalline HfO₂ with an oxide layer of 75% Mo and 25% Dy", "family": "dipole layers between amorphous silica and largely crystalline hafnia", "design": {"dopant": "Mo", "codopant": "Dy", "share": 25}, "added_cations_1e14_per_cm2": {"Dy": 1.81, "Mo": 5.44}, "method": "Learned potentials made this structure. NEP89 quenched the two films, and PET-MAD relaxed them, and then, with every mass set to 25 u, melted the middle of the stack at 5000 K, held it at 3200 K for 4.5 ps, cooled it to 1400 K in 9 ps and then to 100 K, and relaxed it. r²SCAN in our DFT code at 500 eV (PAW, Γ point, dipole correction) then relaxed it for up to 12 steps, towards 0.12 eV/Å. Atoms tagged 0 stayed where the potentials put them, and those tagged 2 moved as one body. The undoped stacks' and crystalline oxides' values were calculated beforehand in our DFT code, with the same PAW files. A threshold shift is the vacuum step of a blank, which is the same stack with a layer of HfO₂, less this stack's. The learned potential is poor for open 4f shells, so it melted Y in place of Dy, and only the DFT relaxation tells the two apart. There Dy is trivalent, with its 4f electrons held in the core, so their levels are left out of the gap.", "check_against_measurements": "This method missed its check: for six elements, differences between mean shifts were 0.32 V off, where 0.25 was allowed and predicting no change gives 0.44. That supports a large change's direction, and not its size. The other quantities are unchecked. Measured with Dy alone, in other stacks: about −0.25 V from a 1 nm cap, of which an unknown share reached the interface (Van Elshocht et al., Journal of Vacuum Science and Technology B 27, 209, 2009). No measured shift was compared for Mo.", "limits": "There is no silicon channel, gate metal or fixed charge, and the layer was put at the interface by hand. The potentials have no explicit long-range electrostatics. PET-MAD's energies favour large dipoles more than r²SCAN's do, so it probably exaggerates differences between layers. The slab's free faces can set its gap. The melt's height is fixed by an assumed volume for each oxide, which the added thickness mostly repeats.", "note": "This is one small glass. Its step scatters from glass to glass by 0.6 to 1.2 V, depending on the layer, so only the mean of many is a prediction. A state's shares are as our DFT code divides it among the atoms, and another division would give other shares.", "caution": "Some of these results are doubtful; see the notes after them.", "zero_of_the_shifts": "The blank only adds HfO₂ to HfO₂, which should shift nothing, yet its vacuum step lies 0.26 ± 0.05 V from that of the stack with no layer, for an unknown cause. So the zero of these shifts is unsure by about that much, and those from the blank were mostly more negative than the measured ones. This layer's mean shift is negative from the blank and positive from the stack with no layer, so the calculation doesn't show which way it moves a threshold.", "threshold_shift_of_all_cells_V": {"mean": -0.153, "standard_error": 0.077, "cells": 123, "mean_from_the_stack_with_no_layer": 0.105}, "r2SCAN": {"vacuum_step_hafnia_less_silica_eV": -0.972, "slab_gap_eV": 2.109, "highest_filled_state_shares": {"O": 0.9, "Si": 0.0, "Hf": 0.04, "Mo": 0.04, "Dy": 0.02}, "lowest_empty_state_shares": {"O": 0.36, "Si": 0.0, "Hf": 0.04, "Mo": 0.59, "Dy": 0.0}, "threshold_shift_V": -0.318, "largest_force_left_eV_per_angstrom": 0.339, "dopants": {"Dy": {"effective_coordination_number": 5.66, "oxygen_bond_angstrom": 2.278, "share_of_its_oxygens_on_Si": 0.0, "share_of_its_oxygens_on_Hf": 0.58}, "Mo": {"effective_coordination_number": 4.16, "oxygen_bond_angstrom": 1.791, "share_of_its_oxygens_on_Si": 0.08, "share_of_its_oxygens_on_Hf": 0.5}}, "Si_O_Si_bridges": 47, "oxygens_on_one_Si": 2, "O_O_bonds": 0}, "structure_from_the_learned_potentials": {"cell_angstrom": [10.5, 10.5, 31.0], "elements": "O Si O Si O O O Si Si Si Si O O O O O O O Si O O O O O O O O Si Si O O O Si Si Si Si O O O O O Si O Si Si O O Si O O O Si Si Si O O Si O O O O O O O O O O Si Si O O Si O O O Hf Hf O O O O Hf Hf O O Hf O O O Hf Hf O Hf O O O O O O Hf Hf Hf O Hf Hf O O O O O O O O O Hf Hf Hf O O O O Hf Hf O O O Hf O O Hf O Hf Hf O Hf O O O O Hf O O O O O O Mo O O O Mo Dy O O Mo Dy O O O O Mo Mo O O O O O Mo O O O O O", "tags": "00011100100010000111001100100010110000110000111000011111110011111011111012211122112222122111112111222211121111111112222122222211112121212212222211111111111111111111111111111", "positions_angstrom": [[5.39, 8.342, 6.1], [2.246, 3.444, 6.184], [2.34, 6.485, 8.168], [2.237, 9.115, 11.834], [9.091, 5.28, 10.912], [5.999, 9.656, 13.23], [1.194, 2.421, 5.467], [0.856, 8.887, 6.683], [7.76, 4.636, 10.305], [4.861, 2.137, 6.799], [2.404, 6.354, 6.539], [0.125, 1.775, 7.792], [9.699, 9.732, 10.59], [1.341, 10.381, 6.245], [5.27, 7.155, 8.416], [6.27, 3.005, 6.811], [5.158, 4.375, 8.659], [3.084, 3.964, 9.984], [1.793, 1.571, 11.544], [5.482, 6.774, 12.98], [3.773, 2.955, 5.892], [7.704, 4.504, 8.694], [0.326, 1.176, 12.179], [3.589, 5.767, 11.718], [3.962, 6.274, 6.17], [1.108, 8.76, 8.28], [2.26, 8.194, 10.465], [6.443, 4.4, 7.664], [5.823, 9.786, 6.714], [7.312, 9.922, 6.125], [7.223, 10.408, 10.795], [1.628, 7.661, 5.944], [6.413, 5.519, 12.593], [6.257, 2.796, 11.848], [0.986, 2.712, 8.772], [5.941, 8.342, 9.272], [6.418, 5.698, 6.671], [5.719, 9.681, 8.343], [2.676, 0.187, 11.668], [0.756, 9.137, 12.525], [4.353, 1.982, 8.35], [0.433, 1.247, 6.288], [5.031, 0.62, 6.24], [8.786, 10.09, 6.678], [10.084, 10.208, 12.107], [5.101, 8.081, 10.685], [3.391, 8.323, 12.677], [1.553, 7.498, 9.182], [9.752, 8.802, 6.415], [9.444, 0.815, 5.826], [1.853, 4.984, 5.849], [2.648, 4.44, 11.463], [0.075, 5.214, 10.361], [4.36, 7.239, 11.899], [1.44, 7.109, 15.345], [2.887, 2.414, 15.872], [7.137, 0.034, 12.443], [5.08, 2.551, 10.765], [0.121, 3.906, 9.419], [8.699, 10.322, 8.293], [7.558, 8.273, 9.497], [6.624, 5.597, 10.97], [5.828, 4.018, 12.841], [0.284, 6.636, 9.642], [1.578, 1.783, 9.952], [2.088, 3.343, 7.783], [1.156, 5.05, 11.539], [8.314, 9.712, 9.753], [4.395, 3.188, 9.439], [7.575, 3.171, 10.973], [6.62, 1.534, 12.752], [5.295, 6.881, 6.814], [0.974, 3.99, 21.862], [7.925, 0.468, 25.529], [7.597, 9.218, 23.716], [4.759, 5.725, 21.373], [7.382, 7.239, 20.01], [0.979, 7.44, 21.851], [10.366, 0.473, 25.478], [5.068, 9.225, 23.52], [0.809, 5.705, 19.849], [2.181, 3.951, 20.178], [1.235, 3.968, 24.005], [2.674, 3.967, 25.531], [5.116, 7.473, 25.478], [9.071, 5.718, 25.105], [8.937, 3.961, 21.564], [7.925, 3.968, 25.533], [2.348, 2.218, 23.717], [10.056, 2.146, 21.449], [1.734, 0.77, 16.33], [0.622, 9.589, 16.183], [7.413, 3.852, 20.194], [6.335, 0.489, 21.878], [2.675, 0.467, 25.531], [3.328, 2.277, 19.888], [8.886, 0.366, 21.7], [5.93, 10.07, 19.731], [7.597, 2.22, 23.718], [3.82, 5.718, 25.106], [3.82, 9.217, 25.105], [6.485, 3.97, 24.006], [3.711, 0.498, 21.631], [10.048, 5.702, 21.424], [10.028, 9.158, 21.402], [2.347, 9.218, 23.716], [6.219, 3.94, 21.888], [6.208, 7.551, 21.669], [6.42, 6.03, 16.164], [6.133, 5.495, 19.886], [8.318, 9.263, 19.994], [8.359, 3.491, 18.034], [6.297, 7.803, 18.542], [3.382, 5.768, 19.765], [4.768, 2.265, 21.376], [1.234, 0.468, 24.005], [9.071, 2.219, 25.106], [10.366, 3.974, 25.475], [10.32, 2.226, 23.521], [8.958, 7.402, 21.505], [7.926, 7.468, 25.53], [1.235, 7.469, 24.003], [9.07, 9.218, 25.105], [2.675, 7.467, 25.529], [10.319, 9.228, 23.519], [10.319, 5.727, 23.52], [4.778, 9.278, 21.359], [3.361, 9.213, 19.913], [8.508, 2.02, 20.09], [2.215, 7.526, 20.164], [2.347, 5.717, 23.716], [2.209, 0.493, 20.086], [6.485, 7.468, 24.005], [0.938, 0.466, 21.837], [6.484, 0.468, 24.004], [2.315, 0.449, 18.056], [7.598, 5.718, 23.719], [10.366, 7.474, 25.476], [3.684, 7.481, 21.633], [3.82, 2.218, 25.107], [5.07, 2.224, 23.522], [5.115, 3.972, 25.478], [5.116, 0.47, 25.477], [5.069, 5.727, 23.521], [3.671, 4.02, 21.635], [3.066, 10.405, 14.848], [7.44, 0.401, 20.239], [7.882, 0.604, 18.117], [3.812, 5.178, 16.374], [2.498, 7.656, 17.881], [7.906, 6.251, 15.257], [4.769, 6.948, 17.416], [7.849, 1.981, 15.682], [5.58, 0.41, 15.718], [4.781, 9.818, 14.747], [10.042, 5.033, 18.0], [0.823, 9.184, 19.889], [9.149, 5.254, 16.002], [1.213, 4.558, 15.32], [10.432, 1.737, 16.759], [8.639, 1.901, 17.16], [1.07, 7.943, 16.754], [6.133, 2.249, 19.896], [1.66, 4.073, 18.018], [4.755, 8.327, 15.67], [7.758, 5.69, 13.471], [2.469, 2.935, 12.205], [2.449, 4.074, 16.367], [8.356, 7.88, 15.295], [8.685, 10.252, 12.944], [10.209, 7.192, 17.595], [8.66, 5.619, 19.654], [0.814, 2.262, 19.918]]}, "structure_after_r2SCAN": {"cell_angstrom": [10.5, 10.5, 31.0], "elements": "O Si O Si O O O Si Si Si Si O O O O O O O Si O O O O O O O O Si Si O O O Si Si Si Si O O O O O Si O Si Si O O Si O O O Si Si Si O O Si O O O O O O O O O O Si Si O O Si O O O Hf Hf O O O O Hf Hf O O Hf O O O Hf Hf O Hf O O O O O O Hf Hf Hf O Hf Hf O O O O O O O O O Hf Hf Hf O O O O Hf Hf O O O Hf O O Hf O Hf Hf O Hf O O O O Hf O O O O O O Mo O O O Mo Dy O O Mo Dy O O O O Mo Mo O O O O O Mo O O O O O", "tags": "00011100100010000111001100100010110000110000111000011111110011111011111012211122112222122111112111222211121111111112222122222211112121212212222211111111111111111111111111111", "positions_angstrom": [[5.39, 8.342, 6.1], [2.246, 3.444, 6.184], [2.34, 6.485, 8.168], [2.351, 9.09, 11.798], [9.118, 5.254, 10.919], [6.348, 9.497, 13.152], [1.194, 2.421, 5.467], [0.856, 8.887, 6.683], [7.788, 4.61, 10.311], [4.861, 2.137, 6.799], [2.404, 6.354, 6.539], [0.125, 1.775, 7.792], [9.778, 9.652, 10.558], [1.341, 10.381, 6.245], [5.27, 7.155, 8.416], [6.27, 3.005, 6.811], [5.158, 4.375, 8.659], [3.099, 3.973, 9.976], [1.9, 1.548, 11.491], [5.564, 6.724, 13.01], [3.773, 2.955, 5.892], [7.704, 4.504, 8.694], [0.434, 1.156, 12.098], [3.659, 5.723, 11.738], [3.962, 6.274, 6.17], [1.108, 8.76, 8.28], [2.316, 8.19, 10.423], [6.443, 4.4, 7.664], [5.823, 9.786, 6.714], [7.312, 9.922, 6.125], [7.342, 10.456, 10.748], [1.628, 7.661, 5.944], [6.513, 5.475, 12.653], [6.291, 2.77, 11.854], [0.986, 2.712, 8.772], [5.941, 8.342, 9.272], [6.418, 5.698, 6.671], [5.719, 9.681, 8.343], [2.785, 0.167, 11.613], [0.875, 9.128, 12.499], [4.353, 1.982, 8.35], [0.433, 1.247, 6.288], [5.031, 0.62, 6.24], [8.786, 10.09, 6.678], [10.216, 10.187, 12.046], [5.166, 8.047, 10.7], [3.472, 8.278, 12.632], [1.553, 7.498, 9.182], [9.752, 8.802, 6.415], [9.444, 0.815, 5.826], [1.853, 4.984, 5.849], [2.696, 4.425, 11.473], [0.105, 5.202, 10.379], [4.446, 7.183, 11.917], [2.332, 7.457, 15.104], [3.798, 2.448, 15.388], [7.317, 0.051, 12.38], [5.1, 2.564, 10.773], [0.121, 3.906, 9.419], [8.699, 10.322, 8.293], [7.566, 8.27, 9.484], [6.666, 5.554, 11.015], [5.902, 3.976, 12.885], [0.3, 6.631, 9.671], [1.652, 1.782, 9.908], [2.088, 3.343, 7.783], [1.197, 5.025, 11.543], [8.379, 9.677, 9.737], [4.406, 3.186, 9.443], [7.605, 3.137, 10.968], [6.642, 1.475, 12.728], [5.295, 6.881, 6.814], [2.244, 4.03, 21.483], [9.211, 0.501, 25.151], [8.883, 9.251, 23.337], [6.049, 5.75, 21.015], [8.647, 7.287, 19.631], [2.223, 7.471, 21.481], [11.652, 0.506, 25.1], [6.354, 9.258, 23.141], [2.087, 5.718, 19.467], [3.442, 3.974, 19.8], [2.521, 4.001, 23.626], [3.96, 4.0, 25.153], [6.401, 7.506, 25.099], [10.357, 5.751, 24.726], [10.201, 3.979, 21.198], [9.211, 4.001, 25.155], [3.634, 2.251, 23.338], [11.331, 2.191, 21.061], [2.659, 0.899, 16.153], [1.441, 9.774, 16.308], [8.701, 3.895, 19.811], [7.616, 0.543, 21.518], [3.961, 0.5, 25.152], [4.631, 2.306, 19.535], [10.123, 0.433, 21.315], [7.179, 10.152, 19.401], [8.883, 2.253, 23.339], [5.106, 5.751, 24.727], [5.106, 9.25, 24.726], [7.771, 4.003, 23.628], [5.009, 0.515, 21.27], [11.318, 5.731, 21.034], [11.262, 9.202, 21.028], [3.633, 9.251, 23.338], [7.479, 3.988, 21.503], [7.5, 7.566, 21.316], [7.63, 5.882, 16.412], [7.398, 5.525, 19.491], [9.586, 9.316, 19.588], [9.315, 3.654, 17.665], [7.333, 7.918, 18.392], [4.696, 5.824, 19.331], [6.06, 2.291, 21.014], [2.52, 0.501, 23.627], [10.357, 2.252, 24.728], [11.652, 4.007, 25.096], [11.606, 2.258, 23.142], [10.214, 7.44, 21.124], [9.212, 7.501, 25.152], [2.521, 7.502, 23.624], [10.356, 9.251, 24.727], [3.961, 7.5, 25.15], [11.605, 9.26, 23.141], [11.604, 5.76, 23.141], [6.057, 9.278, 20.972], [4.601, 9.238, 19.552], [9.868, 2.053, 19.593], [3.434, 7.557, 19.815], [3.633, 5.75, 23.338], [3.505, 0.53, 19.766], [7.77, 7.501, 23.626], [2.195, 0.493, 21.45], [7.77, 0.501, 23.626], [3.507, 0.58, 17.749], [8.884, 5.75, 23.34], [11.652, 7.506, 25.097], [4.952, 7.486, 21.253], [5.106, 2.25, 24.728], [6.356, 2.257, 23.144], [6.401, 4.005, 25.099], [6.402, 0.503, 25.098], [6.354, 5.76, 23.143], [4.935, 4.074, 21.241], [3.828, 10.215, 14.896], [8.704, 0.46, 19.867], [8.962, 0.634, 17.735], [5.057, 5.123, 15.98], [3.508, 7.623, 17.618], [8.742, 6.124, 15.077], [5.851, 6.733, 17.473], [8.877, 2.05, 15.355], [6.439, 0.281, 15.717], [5.549, 9.654, 14.86], [11.206, 5.001, 17.516], [2.048, 9.196, 19.508], [10.203, 5.226, 15.512], [2.364, 4.844, 15.033], [11.433, 2.041, 16.548], [9.619, 2.025, 16.861], [2.022, 8.092, 16.622], [7.46, 2.255, 19.563], [2.886, 4.099, 17.627], [5.66, 8.146, 15.726], [7.896, 5.581, 13.476], [2.547, 2.906, 12.184], [3.608, 4.141, 15.955], [9.112, 7.771, 14.969], [8.844, 10.313, 12.896], [11.179, 7.166, 17.319], [9.942, 5.632, 19.283], [2.119, 2.321, 19.563]]}, "notes_on_the_results": {"known_limit": "Where our DFT code holds a lanthanide's 4f shell in the core, it uses pslibrary's PAW files with an added f projector. That projector was set by agreement with VASP, so a repeat in VASP isn't wholly independent. "}, "run_times": ["melt and quench of 2 cells with the learned potential PET-MAD, 64 runs (173 atoms): 3,286 to 8,444 s each on 4 vCPUs (AMD EPYC, Intel Xeon).", "r²SCAN relaxation in our DFT code, 126 runs (173 atoms): 131 to 970 s each on 16 vCPUs (AMD EPYC, Intel Xeon).", "HSE06 single point in our DFT code, 4 runs (173 atoms): 811 to 1,374 s each on 16 vCPUs (AMD EPYC, Intel Xeon)."]}